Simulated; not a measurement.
{"formula": "C12H11N5O", "space_group": "P2_1", "property": "band gap", "method": {"name": "HSE06, without phonons or spin–orbit coupling, but for the values that name the coupling", "program": "dft", "known_error": ""}, "notes": ["HSE06's band edges were sought on its k-mesh, at points where the ground state's bands lie at or near their edges, and where its own levels pointed to a narrower gap. So a place that symmetry doesn't fix is usually taken from those bands, and is only rough.", "Coordinates of k are in the reciprocal axes of the conventional cell."], "values": {"band_gap_eV": 3.37, "gap_type": "indirect, but nearly direct", "valence_top_at": "near k = (0.5, 0.38, −0.5)", "conduction_bottom_at": "near k = (0.04, 0.29, −0.39)", "least_direct_gap_eV": 3.4, "least_direct_gap_at": "near k = (0.5, 0.38, −0.5)", "band_gap_with_spin_orbit_eV": 3.37}, "structure": {"cell": {"a": 8.333, "b": 6.602, "c": 10.026, "beta": 91.38}, "sites": [["C", "2a", 0.0141, 0, 0.3076], ["C", "2a", 0.0614, 0.8046, 0.3444], ["C", "2a", 0.1054, 0.1653, 0.3512], ["C", "2a", 0.132, 0.5297, 0.7786], ["C", "2a", 0.1733, 0.0317, 0.0102], ["C", "2a", 0.1987, 0.7745, 0.4228], ["C", "2a", 0.243, 0.1354, 0.4298], ["C", "2a", 0.2899, 0.94, 0.4654], ["C", "2a", 0.317, 0.0163, 0.0874], ["C", "2a", 0.3731, 0.8256, 0.1249], ["C", "2a", 0.4748, 0.3149, 0.7993], ["C", "2a", 0.4767, 0.6845, 0.8098], ["H", "2a", -0.0087, 0.6761, 0.3089], ["H", "2a", 0.0694, 0.3171, 0.3215], ["H", "2a", 0.1423, 0.414, 0.8564], ["H", "2a", 0.1349, 0.6803, 0.8237], ["H", "2a", 0.182, 0.6446, 0.0694], ["H", "2a", 0.2352, 0.6226, 0.4508], ["H", "2a", 0.3139, 0.2644, 0.4632], ["H", "2a", 0.3096, 0.1704, 0.7079], ["H", "2a", 0.3503, 0.5175, 0.1271], ["H", "2a", 0.3975, 0.9172, 0.5267], ["H", "2a", 0.4135, 0.821, 0.7787], ["O", "2a", 0.2724, 0.5098, 0.6935], ["N", "2a", 0.0557, 0.0405, 0.9461], ["N", "2a", 0.2996, 0.6503, 0.0972], ["N", "2a", 0.3911, 0.1963, 0.1211], ["N", "2a", 0.4105, 0.5044, 0.7725], ["N", "2a", 0.4133, 0.1457, 0.7613]], "relaxed_in": "r²SCAN+rVV10", "starting_structure": "a measured one from the Crystallography Open Database"}, "ground_state": {"method": "r²SCAN+rVV10", "program": "dft", "energy_above_hull_meV_per_atom": 294, "band_gap_eV": 2.65, "magnetic_order": "none"}, "notes_on_the_results": {"notes": ["Spin–orbit coupling doesn't change the gap in r²SCAN on this structure, and so is taken not to change HSE06's.", "The remaining notes are on the crystal's structure and ground state.", "Its volume ends 6% smaller than in the measured structure from which it began. The calculation leaves out thermal and zero-point expansion."]}, "run_times": {"this_property": ["HSE06 single point with band energies (58 atoms, 24 k-points, bands at 6 k-points): 1.8 min on 32 vCPUs (Intel Xeon).", "r²SCAN single point, 2 runs (58 atoms): 17 s (24 k-points) and 33 s (72 k-points) on 16 vCPUs (Intel Xeon).", "r²SCAN single point with band energies, 2 runs (58 atoms, 24 k-points): 42 s (bands at 55 k-points) and 44 s (bands at 45 k-points) on 16 vCPUs (Intel Xeon).", "r²SCAN+SOC single point with band energies (58 atoms, 24 k-points, with a search for the band edges over many further k-points): 3.7 min on 16 vCPUs (Intel Xeon).", "Together these used 2.5 vCPU-hours.", "Of these, the runs added for a study of the band edges with spin–orbit coupling (methods run: r²SCAN, r²SCAN+SOC) used 95 vCPU-minutes.", "A calculation may also rest on runs that weren't added for it."]}}